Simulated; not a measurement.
{"formula": "Ag3VSe3S", "space_group": "R3m", "property": "point defect", "of": {"defect": "interstitial H"}, "method": {"name": "r²SCAN+rVV10 supercell at one k-point, searched from several starting structures in PBEsol, corrected for its size, and set against HSE06's band edges", "program": "VASP 6.6.1, with our DFT code for the band edges and the permittivity, and pydefect 0.10.1 for the correction", "known_error": "Hydrogen's levels were 0.07 eV from measured ones on average in eight semiconductors; formation energies were 0.5 eV off for Schottky and Frenkel pairs, nearly all in halides, and a like calculation of neutral oxygen vacancies was 0.8 eV off."}, "notes": ["Charges from +1 to −3 were calculated, in a supercell of 48 atoms whose images lie 10.3 Å apart. There, at one mean-value k-point, away from Γ, VASP relaxed 17 defect structures with PBEsol, and then, with r²SCAN+rVV10, the best at each charge that the defect held. A relaxation stops, often at its first step in the second functional, once it is predicted to gain under 4 meV more in the first or 8 meV in the second, and that gain is counted. One that runs out of steps may have up to 50 meV left. The size correction (after Kumagai and Oba) uses a static permittivity of 6.5 to 6.9 by axis.", "H₂ is taken as no richer than at 1000 K and 1 bar, and all else is at 0 K. Steam and hydrogen's other gaseous compounds are counted only as solids at 0 K, so in a crystal that hydrogen reduces easily the true formation energy is higher.", "The remaining notes are on the crystal's structure and ground state.", "r²SCAN+rVV10 puts Cu's and Ag's filled d levels too high, so such a compound's gap is typically 0.6 to 1.1 eV too narrow, and can close."], "caution": "Some of these results are doubtful; see the notes after them.", "values": {"host_band_gap_eV": 1.55, "stable_charges": [0], "further_charges_may_be_stable": true, "transition_levels": [], "formation_energy_with_fermi_level_at_valence_band_top_eV": {"+1": 1.28, "0": 1.23, "-1": 2.97}, "formation_energy_with_fermi_level_in_mid_gap_eV": 1.23, "growth_for_these_energies": {"favours_the_defect": "most", "chemical_potentials_from_elements_at_0_K_eV": {"H": -0.71}, "in_equilibrium_with": ["H₂ gas at 1000 K and 1 bar"]}, "unpaired_electrons": {"0": 1}}, "structure": {"cell": {"a": 8.378, "c": 10.852}, "sites": [["Ag", "9b", 0.1674, 0.8326, 0], ["V", "3a", 0, 0, 0.1655], ["Se", "9b", 0.1562, 0.8438, 0.2374], ["S", "3a", 0, 0, 0.9614]], "relaxed_in": "r²SCAN+rVV10", "starting_structure": "a calculated one from the Open Quantum Materials Database"}, "ground_state": {"method": "r²SCAN+rVV10", "program": "our DFT code", "energy_above_hull_meV_per_atom": 92, "magnetic_order": "none"}, "notes_on_the_results": {"notes": ["Aligned by the mean electrostatic potential, HSE06's valence-band top lies 0.30 eV below r²SCAN+rVV10's, and its conduction-band bottom 0.49 eV above r²SCAN+rVV10's, whose gap is 0.75 eV with the supercell's settings. Unless it is said below, a deep level stays put while those edges move, so its depth changes by that edge's shift.", "The defect is neutral at every Fermi level, with no level in the gap. No positive state was found to be stable in the gap (though the crossing (+1/0) lies only 0.05 eV inside the valence band). No negative state was found to be stable in the gap (though the crossing (0/−1) lies only 0.19 eV inside the conduction band).", "At a charge of 0, with one unpaired electron and 76% of the atoms' spin on one V, it has 1 S at 1.37 Å, and one Ag atom has moved 1.1 Å away from it.", "At a charge of +1 it or the atoms near it can rearrange, but the best such structure that was found misses being stable by 0.05 eV where it comes nearest: it has 1 S at 1.37 Å.", "In our runs such a defect very seldom keeps an odd electron at every Fermi level, so another stable charge and its level may well have been missed. Only its likeliest places were calculated, so a lower one may have been missed. Only the nearest neighbours are listed, so longer bonds may be left out."]}, "run_times": {"this_property": ["Our DFT code, r²SCAN single point, 2 runs (8 atoms): 10 s (54 k-points) and 15 s (196 k-points) on 4 vCPUs (AMD EPYC).", "Our DFT code, r²SCAN single point with band energies, 3 runs (8 atoms, 108 k-points): from 9 s (bands at 8 k-points) to 44 s (bands at 26 k-points) on 4 vCPUs, summing to 85 s.", "Our DFT code, HSE06 single point with band energies (8 atoms, 80 k-points, bands at 3 k-points): 2.4 min on 16 vCPUs (Intel Xeon).", "Our DFT code, r²SCAN single point with band energies (8 atoms, 108 k-points, bands at 4 k-points): 11 s on 4 vCPUs (Intel Xeon).", "Our DFT code, r²SCAN DFPT Γ-point phonons, permittivity and Born charges with their ground state (8 atoms, 108 k-points, further k-points of its own for the field's response): 53 s on 16 vCPUs (Intel Xeon).", "pydefect, finite-size charge corrections, 17 runs: 2 to 3 s each on 4 vCPUs (AMD EPYC), summing to 36 s.", "Its runs, timed or not, include those on the perfect crystal, and any on an element, but not those behind its hull of competing phases."]}}